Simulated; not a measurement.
{"formula": "PdZn", "space_group": "C2/m", "property": "orbital make-up of the electronic states", "method": {"name": "r²SCAN, with Löwdin's projections of the states", "program": "our DFT code", "known_error": "In our tests on 61 crystals, our DFT code and VASP agreed within 0.05 eV on a centre and 1 point on a share nine times in ten, but another choice of orbitals often changes a share by 10 to 60% of itself, and typically moves a centre by 0.1 eV, or by 0.3 for an early metal's d and 0.7 for a metal's p."}, "notes": ["Our DFT code projects the states on free atoms' orbitals, made orthogonal by Löwdin's method, and our own script averages over energy, so counts and shares are approximate.", "A shell's centre is the mean energy of the middle 80% of its filled states, over all its element's atoms, and its marks are the means around their 10% and 90% points. Its count includes its share of the bonds, so a formally empty shell has one too.", "In our tests against measurement (in arXiv:1505.05245 and arXiv:2007.11150), r²SCAN put the d states of Zn and Cd 1.6 to 3.2 eV too high.", "Energies are from the Fermi level, and states are counted down to −12 eV, or −17 for Zn 3d. A shell may have gaps between its marks, so its centre is a mean and needn't be a level. Weight in a distant band can pull a mark far out, and the centre too.", "Densities of states are of both spins, and are converged to about 5%, except beside narrow peaks and in dips. Those at the Fermi level are averaged over about 0.1 eV, so beside a steep edge they take in its tail."], "caution": "Some of these results are doubtful; see the notes after them.", "structure": {"cell": {"a": 9.387, "b": 2.857, "c": 4.398, "beta": 106.75}, "sites": [["Pd", "4i", 0.1169, 0, 0.3079], ["Zn", "4i", 0.3734, 0, 0.1868]], "relaxed_in": "r²SCAN", "starting_structure": "a calculated one from the Alexandria database"}, "values": {"filled_shells": {"Pd 4d": {"electrons_per_atom": 9.6, "centre_eV": -3.07, "lower_mark_eV": -5.2, "upper_mark_eV": -1.6}, "Zn 3d": {"electrons_per_atom": 10.0, "centre_eV": -7.39, "lower_mark_eV": -7.8, "upper_mark_eV": -6.6}}, "states_at_the_fermi_level_per_eV_per_atom": 0.26, "mean_states_per_eV_per_atom_in_ranges_from_the_fermi_level": {"−1.5 to 0 eV": 0.43, "−0.3 to 0 eV": 0.26, "0 to 0.3 eV": 0.25, "0 to 1.5 eV": 0.27}, "shares_at_the_fermi_level_percent": {"Pd 4d": 29, "Zn 3d": 1, "the rest": 70}, "states_at_the_fermi_level_per_eV_per_atom_of_its_element": {"Pd 4d": 0.15, "Zn 3d": 0.007}}, "ground_state": {"method": "r²SCAN", "program": "our DFT code", "energy_above_hull_meV_per_atom": 71, "magnetic_order": "none"}, "notes_on_the_results": {"notes": ["Within 1.5 eV of the Fermi level the density of states, per eV and atom and averaged over about 0.1 eV, is highest (0.87) at −1.35 eV. Within 1.5 eV of the Fermi level it is lowest (0.24) at −0.35 eV.", "The rest of the states lies in shells that aren't named, such as most elements' outer s, or in no orbital, as between the atoms. At the Fermi level it is so large that the named shells are a poor description. Most metals' empty p shells aren't projected on, so their neighbours' counts and shares take in part of that weight.", "The remaining notes are on the crystal's structure and ground state.", "The crystal lies 71 meV per atom above another structure of this formula, a measured one (COD 1538775) in space group P4/mmm."]}, "run_times": {"this_property": ["Our DFT code, r²SCAN single point with density of states (4 atoms, 1,521 k-points, 9,216-point k-mesh for the density of states): 26 s on 16 vCPUs (Intel Xeon)."]}}